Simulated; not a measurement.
{"formula": "BaAuSb", "space_group": "P6_3/mmc", "property": "Seebeck coefficient against doping and temperature", "of": {"carriers": "holes"}, "method": {"name": "Boltzmann equation at a constant relaxation time, on r²SCAN's bands with spin–orbit coupling and without rVV10", "program": "The DFT code and BoltzTraP2 26.3.1", "known_error": "In our tests on six undoped semimetals at 300 K, it had the wrong sign in four, and missed the measured coefficients by 9 to 177 μV/K. In later tests with the DFT code on ScAs and WSi₂, whose bands overlap by over 1 eV, it had the right signs, and missed their small coefficients by up to 7 μV/K. Our only test on a doped crystal whose bands overlap by over 0.1 eV in r²SCAN was Cu₃SbSe₄, which is really a semiconductor, and there it missed measured coefficients by up to 340 μV/K. Our checks add no k-points between the lines that a note describes, so a value can occasionally be off by several times what they show, above all where many bands cross near an edge, as in a supercell."}, "notes": ["Each mass is that of one parabolic band with as many holes and the same conductivity or Seebeck coefficient. Those are of the holes alone, and count the undoped crystal's own among them.", "While one sign of carrier conducts, the coefficient depends on how the relaxation time changes with energy, and not on its length. The second set of values has scattering in proportion to the density of states, which in doped crystals missed measurements by more, nearly always falling short, and sometimes had the wrong sign. Among undoped semimetals it had the measured sign in CoSi, NbP, NbAs, TaAs and ScAs, but on r²SCAN's bands not in Fe₂VAl.", "Doping only moves the Fermi level in the static crystal's bands, which is crude at 10²¹ per cm³. Phonon drag and polarons are left out, and whether the crystal can be so doped or so heated isn't calculated."], "caution": "Some of these results are doubtful; see the notes after them.", "values": {"net_doping_per_cm3": [1e+18, 1e+19, 1e+20, 1e+21], "seebeck_coefficient_microvolt_per_K": {"300 K": [16, 20, 13, 18], "600 K": [-7, -2, 21, 38], "900 K": [-20, -16, 17, 57]}, "seebeck_coefficient_with_scattering_by_density_of_states_microvolt_per_K": {"300 K": [-5, -1, -2, -9], "600 K": [-2, -2, -6, -8], "900 K": [4, 3, -5, -4]}, "seebeck_coefficient_by_axis_microvolt_per_K": {"a": {"300 K": [15, 19, 12, 19], "600 K": [-8, -3, 20, 40], "900 K": [-20, -16, 17, 58]}, "c": {"300 K": [41, 43, 34, -4], "600 K": [21, 28, 47, -8], "900 K": [-24, -18, 23, -11]}}, "conductivity_over_relaxation_time_1e18_per_ohm_m_s": {"300 K": [16, 16, 21, 62], "600 K": [18, 18, 21, 62], "900 K": [22, 22, 22, 62]}, "conductivity_over_relaxation_time_by_axis_1e18_per_ohm_m_s": {"a": {"300 K": [22, 23, 30, 91], "600 K": [26, 27, 30, 91], "900 K": [31, 31, 32, 90]}, "c": {"300 K": [1.6, 1.8, 3.1, 5.0], "600 K": [2.1, 2.1, 3.0, 4.7], "900 K": [2.8, 2.8, 3.1, 4.4]}}, "undoped_seebeck_coefficient_microvolt_per_K": {"300 K": 16, "600 K": -7, "900 K": -20}, "undoped_seebeck_coefficient_with_scattering_by_density_of_states_microvolt_per_K": {"300 K": -6, "600 K": -2, "900 K": 4}, "undoped_seebeck_coefficient_by_axis_microvolt_per_K": {"a": {"300 K": 15, "600 K": -8, "900 K": -20}, "c": {"300 K": 41, "600 K": 20, "900 K": -25}}, "undoped_conductivity_over_relaxation_time_1e18_per_ohm_m_s": {"300 K": 15, "600 K": 18, "900 K": 22}, "undoped_conductivity_over_relaxation_time_by_axis_1e18_per_ohm_m_s": {"a": {"300 K": 22, "600 K": 26, "900 K": 31}, "c": {"300 K": 1.6, "600 K": 2.1, "900 K": 2.8}}, "undoped_carriers_of_each_sign_per_cm3": {"300 K": 2.5e+19, "600 K": 4.1e+19, "900 K": 7.1e+19}, "fermi_level_below_the_valence_band_top_eV": {"300 K": [0.04, 0.05, 0.14, 0.58], "600 K": [0.04, 0.05, 0.14, 0.57], "900 K": [0.06, 0.06, 0.13, 0.56]}, "conductivity_mass_in_electron_masses": {"300 K": [0.1, 0.11, 0.16, 0.45], "600 K": [0.14, 0.14, 0.19, 0.45], "900 K": [0.19, 0.19, 0.23, 0.46]}, "seebeck_mass_in_electron_masses": {"300 K": [0.38, 0.36, null, 0.61], "600 K": [0.32, 0.31, 0.26, 0.64], "900 K": [0.31, 0.31, 0.31, 0.64]}, "highest_power_factor_over_relaxation_time_1e10_W_per_m_K2_s": {"300 K": 2.9, "600 K": 9.1, "900 K": 20}, "doping_at_that_power_factor_per_cm3": {"300 K": 4e+20, "600 K": 1e+21, "900 K": 1e+21}, "seebeck_coefficient_at_that_power_factor_microvolt_per_K": {"300 K": 31, "600 K": 38, "900 K": 57}, "overlap_of_these_bands_eV": 0.25}, "structure": {"cell": {"a": 4.779, "c": 9.3}, "sites": [["Ba", "2a", 0, 0, 0], ["Au", "2c", "1/3", "2/3", 0.25], ["Sb", "2d", "1/3", "2/3", 0.75]], "relaxed_in": "r²SCAN+rVV10", "starting_structure": "a measured one from the Crystallography Open Database"}, "ground_state": {"method": "r²SCAN+rVV10", "program": "dft", "energy_above_hull_meV_per_atom": 0, "magnetic_order": "none"}, "notes_on_the_results": {"notes": ["The undoped crystal's own electrons and holes change the coefficient by 10 μV/K or more up to 10²⁰ per cm³ at 300 K, up to 10²⁰ at 600 K and up to 10²⁰ at 900 K, and the second set's often at heavier doping and lower temperature too. Those values, of which some even have their sign reversed, hang on the overlap, and on giving electrons and holes the same relaxation time. r²SCAN can close a real gap.", "The bands have an overlap of 0.25 eV, against an overlap of 0.34 eV without spin–orbit coupling. A narrow gap or an overlap can change much with the method, and these results with it.", "Within 0.3 eV of their top, the valence bands have maxima at a point near k = (0.03, 0.02, 0) (one valley). Here k is in the reciprocal axes of the conventional cell. Valleys with a barrier of under 15 meV between them count as one. Where two bands cross, the interpolation can make the crossing look like a valley.", "The sums count the calculated bands' states within 1.2 eV of the band edges, with BoltzTraP2's limit on the Fermi function's argument (fd._FD_XMAX) set to 60. For the second set, our script finds the mean squared velocity at each energy in bins of 0.005 meV, on up to eight randomly shifted k-meshes.", "BoltzTraP2 interpolated the bands from 366 k-points that symmetry leaves distinct, and misses further points near the edges by about 10 meV. The crystal's lattice planes lie up to 9.3 Å apart, so each k-point near a band edge was put on a line of 16 across the zone, at right angles to those planes. As a check, the sums were repeated with lines of half as many, and with a Fourier series that is smoother from one line to the next, and on a coarser mesh of the interpolated bands, each time with other random shifts. That changes the given tables of Seebeck coefficients and conductivities by 5% or less, with a coefficient's size taken as at least 86 μV/K and at most 500. Any that it changes by over 5%, or doesn't give, is null, as is an axis's coefficient wherever its conductivity is. So is any mass or power factor that rests on one, or itself changes by over 10%, or whose best doping isn't settled.", "If the real crystal has a gap, even HSE06 may leave it too narrow or closed, since the structure was relaxed without one, which can move the bonds that set it.", "The undoped values hang on the overlap, and the coefficient above all on the assumption that electrons and holes have the same relaxation time. At 300 and 900 K the two sets disagree even in its sign, so the bands alone don't settle it.", "The values without an axis are for grains of all orientations side by side. It can conduct under 5% as well along c as it does at best, so the coefficient there is of little use, and a few carriers of the other sign can set it.", "The highest power factor is sought among the dopings of 10¹⁷ to 10²¹ per cm³ that give the coefficient the carriers' own sign, and leave the Fermi level within 0.5 eV of the overlap. At 600 and 900 K it is still rising at one of those limits. At 300, 600 and 900 K its coefficient is under 100 μV/K in size, so the carriers' own conduction of heat would leave a poor thermoelectric.", "The remaining notes are on the crystal's structure and ground state.", "Learned potentials relaxed some other structures of this formula and put them higher, and DFT didn't calculate them, so one may still be lower."]}, "run_times": {"this_property": ["r²SCAN single point, 3 runs (6 atoms): from 8 s (75 k-points) to 12 s (726 k-points) on 4 vCPUs (AMD EPYC), summing to 29 s.", "r²SCAN single point with band energies, 3 runs (6 atoms, 320 k-points): from 8 s (bands at 21 k-points) to 19 s (bands at 114 k-points) on 4 vCPUs (AMD EPYC), summing to 39 s.", "r²SCAN single point with band energies (6 atoms, 320 k-points, bands at 309 k-points): 9 s on 16 vCPUs (AMD EPYC).", "r²SCAN+SOC single point with band energies, 4 runs (6 atoms, 405 k-points): from 14 s (bands at 30 k-points) to 22 s (bands at 123 k-points) on 16 vCPUs (AMD EPYC), summing to 67 s.", "r²SCAN+SOC single point with band energies (6 atoms, 405 k-points, bands at 124 k-points): 2.6 min on 4 vCPUs (Intel Xeon).", "BoltzTraP2, band interpolation and Boltzmann transport, 4 runs (6 atoms, 8 bands): from 13 s to 36 s (both of those: 366 irreducible k-points) on 4 vCPUs (AMD EPYC), summing to 96 s.", "BoltzTraP2, band interpolation and search for valleys (6 atoms, 8 bands, 248 irreducible k-points): 14 s on 4 vCPUs (Intel Xeon).", "Together these used 43 vCPU-minutes."]}}